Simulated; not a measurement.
{"material": "amorphous Si₅₀Ca₂₉B₂₁ oxide", "nominal_atomic_percent": {"B": 8.06, "Ca": 11.13, "O": 61.61, "Si": 19.19}, "how_its_cells_were_made": "The learned potential PET-MAD-S 1.6 cooled 6 melts of about 99 atoms (starting temperature 3700 to 4400 K) at 100 to 120 K/ps, with its pressure corrected to DFT's, to 45% of their starting temperature, and then to 300 K in a few ps. VASP, in r²SCAN+rVV10 without spin, then relaxed each glass's atoms and volume at 0 K. Springs kept the hot anions from pairing. So fast a quench leaves more disorder than a real glass has, and the composition may really crystallise or unmix.", "cell": "Number 5 of 6. One cell's values scatter about the glass's.", "atoms_in_the_cell": {"B": 8, "Ca": 11, "O": 61, "Si": 19}, "structure": {"method": "A learned potential's quench, last relaxed in r²SCAN+rVV10 by our DFT code.", "cubic_cell_side_angstrom": 11.111, "positions_angstrom": {"B": [[9.51, 9.29, 5.21], [2.23, 7.98, 2.34], [3.56, 3.97, 1.99], [5.02, 7.96, 5.07], [9.52, 4.88, 4.6], [0.05, 3.01, 8.51], [6.26, 1.56, 0.09], [8.26, 2.8, 5.02]], "Ca": [[8.99, 2.74, 11.07], [1.07, 5.9, 4.64], [6.06, 4.54, 4.25], [4.67, 7.02, 1.76], [1.08, 9.26, 7.12], [7.93, 7.66, 3.27], [6.31, 10.17, 4.28], [4.62, 10.21, 7.58], [3.27, 4.84, 9.96], [7.71, 8.2, 7.0], [2.69, 8.51, 10.22]], "O": [[10.43, 7.58, 0.12], [8.7, 6.34, 1.56], [2.34, 4.1, 5.02], [4.73, 3.02, 5.6], [0.24, 3.06, 7.14], [5.44, 0.39, 5.85], [10.43, 6.36, 8.89], [0.95, 4.09, 9.21], [10.04, 9.08, 6.41], [4.51, 6.89, 10.5], [7.2, 1.18, 1.0], [3.89, 7.21, 5.37], [0.55, 1.45, 5.16], [4.24, 4.51, 0.99], [3.24, 8.42, 7.81], [4.97, 1.19, 0.21], [0.63, 10.94, 11.0], [1.58, 6.96, 6.49], [7.89, 3.8, 1.45], [8.34, 4.1, 4.56], [3.0, 1.45, 4.52], [10.22, 9.61, 4.03], [6.73, 2.3, 10.09], [6.82, 5.65, 10.95], [6.59, 2.28, 7.37], [4.5, 1.77, 8.85], [2.51, 6.57, 2.58], [5.45, 4.23, 8.68], [1.16, 8.39, 3.1], [1.82, 6.05, 0.02], [6.82, 9.74, 8.48], [0.78, 11.0, 2.52], [8.16, 9.1, 4.98], [2.96, 8.62, 1.46], [3.9, 5.88, 7.65], [8.18, 10.39, 10.76], [2.52, 1.75, 10.53], [0.15, 5.84, 2.07], [5.62, 8.7, 6.04], [7.39, 9.85, 2.24], [2.38, 0.23, 6.94], [4.15, 3.45, 3.15], [5.48, 8.04, 3.77], [6.34, 6.66, 8.55], [6.48, 5.88, 2.51], [10.16, 4.92, 11.05], [3.69, 10.52, 9.77], [0.6, 8.67, 9.22], [0.2, 1.72, 9.13], [6.26, 5.47, 6.26], [0.15, 1.98, 0.71], [8.96, 8.44, 9.18], [6.78, 8.22, 10.67], [9.54, 6.18, 4.44], [9.25, 2.15, 5.64], [7.02, 2.23, 4.8], [9.81, 3.62, 8.92], [10.68, 4.1, 4.84], [9.49, 0.29, 1.56], [1.63, 10.24, 4.83], [2.14, 4.08, 1.98]], "Si": [[11.05, 0.41, 1.27], [0.65, 9.83, 3.63], [10.81, 2.7, 5.71], [6.07, 6.85, 10.15], [7.41, 5.28, 1.33], [5.85, 2.66, 8.74], [3.13, 7.13, 6.84], [3.39, 3.03, 4.59], [7.64, 9.27, 9.75], [10.17, 6.21, 0.93], [1.69, 5.57, 1.52], [5.51, 5.54, 7.63], [5.88, 1.89, 5.95], [0.96, 1.36, 10.47], [1.95, 0.64, 5.48], [10.43, 7.85, 9.6], [10.67, 4.89, 9.49], [7.99, 10.85, 1.2], [3.88, 0.92, 10.12]]}}, "density": {"method": "The volume that VASP's r²SCAN+rVV10 gave after the learned potential's quench.", "known_error": "It was 4% from the measured density (root mean square) in 45 oxide glasses and dense films.", "g_per_cm3": 2.47}, "thermal_conductivity": {"method": "Calculated by the harmonic theory of Allen and Feldman, in r²SCAN+rVV10 without spin, by our plane-wave PAW DFT code. That relaxed the cell's atoms again at its volume, to 0.003 eV/Å, and found its force constants by perturbation theory, at 500 eV and Γ. They were interpolated to 4×4×4 wavevectors, with the long-ranged forces of the Born charges. A mode's diffusivity sums its couplings to the others by the heat flux, and we gave that sum's delta function a Gaussian's standard deviation of 1.4 meV, which is four spacings of the lower half of the modes. The modes have Bose–Einstein statistics, and the structure is frozen at every temperature. Anharmonicity, the long free paths of sound waves, any electrons' heat and a film's interfaces are left out.", "known_error": "It usually reads low, and it failed its check on films. For about 55 bulk oxide glasses at room temperature, it gave a median 0.8 of the measured value, and 0.65 to 1.1 for eight in ten. About a quarter of those were measured as diffusivities, which we multiplied by our own heat capacities. For 19 oxide and nitride films the median was 0.8 too, but that range was 0.5 to 1.6, and it predicted the changes between one laboratory's films no better than assuming none. In–Zn and In–Ga–Zn oxides read 0.45 to 0.75, and no oxide of Hf or Zr could be checked. Other temperatures are nearly unchecked, and the cold values can be much lower still, as Si₃N₄'s was at 100 K.", "cautions": ["Some of these results are doubtful; see the notes after them."], "at_300_k_w_per_m_k": 0.707, "along_x_y_and_z_at_300_k_w_per_m_k": [0.844, 0.623, 0.654], "by_temperature_w_per_m_k": {"100 K": 0.398, "150 K": 0.525, "200 K": 0.607, "250 K": 0.665, "300 K": 0.707, "400 K": 0.765, "500 K": 0.802, "600 K": 0.827}, "notes_on_the_results": {"cautions": ["In this cell, some interpolated modes away from Γ are imaginary, and are left out."]}}, "dielectric_response": {"method": "Perturbation theory in r²SCAN+rVV10 by our DFT code, on a shifted 2×2×2 mesh, with the ions' part from the harmonic modes at Γ. One soft mode can dominate that part in a cell.", "known_error": "These weren't themselves checked against measurements. In 356 oxide cells both constants were a median 2% above those of a method in VASP, whose static constant erred by about 25% against measured oxides. That one was 1.6 to 1.8 times too high for five of nine films with much La or Zr, and only 0.4 to 0.6 of the four highest measured constants, those of Nb₂O₅, SrTa₂O₆, LaLuO₃ and a bismuth borate.", "electronic_dielectric_constant": 2.42, "static_dielectric_constant": 5.93, "mean_born_charges_e": {"B": 2.08, "Ca": 2.33, "O": -1.65, "Si": 3.08}}, "run_times": ["r²SCAN+rVV10 relaxation, perturbation theory with a field and Allen–Feldman sums in our DFT code (99 atoms): 410 s on 16 vCPUs (AMD EPYC)."]}